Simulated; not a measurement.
{"formula": "PdSO4", "space_group": "C2/c", "property": "point defect", "of": {"defect": "F on O's site", "site": ["O", "8f", 0.0135, 0.2173, 0.0932]}, "method": {"name": "r²SCAN supercell at one k-point, searched from several starting structures in PBEsol, corrected for its size, and set against HSE06's band edges", "program": "VASP 6.6.1, with our DFT code for the band edges and the permittivity, and pydefect 0.10.1 for the correction", "known_error": "Twenty donors' levels were 0.15 eV from measured ones on average, but the seven deeper than 0.1 eV were 0.4 off and the worst 1.4; formation energies were 0.5 eV off for Schottky and Frenkel pairs, nearly all in halides, and a like calculation of neutral oxygen vacancies was 0.8 eV off."}, "notes": ["F₂ and O₂ are taken as no richer than at 1000 K and 1 bar, and all else is at 0 K.", "Only the nearest neighbours are listed, so longer bonds may be left out. In such a compound of Pd, HSE06's gap may be too wide as well as too narrow, and the levels' depths err with it. The edges' error also passes into the formation energies of charged states, and of those with a shallow or localised carrier.", "The remaining notes are on the crystal's structure and ground state.", "In our tests on compounds of Rh, Ir, Pd, Pt or Au with oxygen or a halogen, the gap in r²SCAN was typically 30 to 50% narrower than HSE06's, which may itself be too wide."], "caution": "Some of these results are doubtful; see the notes after them.", "values": {"host_band_gap_eV": 3.15, "stable_charges": [1], "further_charges_may_be_stable": true, "transition_levels": [], "formation_energy_with_fermi_level_at_valence_band_top_eV": {"+1": 0.05}, "formation_energy_with_fermi_level_in_mid_gap_eV": 1.63, "growth_for_these_energies": {"favours_the_defect": "most", "chemical_potentials_from_elements_at_0_K_eV": {"F": -2.12, "O": -1.21}, "in_equilibrium_with": ["elemental Pd", "solid SO₂F₂ from the Materials Project"]}}, "structure": {"cell": {"a": 7.471, "b": 6.02, "c": 7.691, "beta": 99.67}, "sites": [["Pd", "4c", 0.25, 0.25, 0], ["S", "4e", 0, 0.0779, 0.25], ["O", "8f", 0.0135, 0.2173, 0.0932], ["O", "8f", 0.1682, 0.0577, 0.7856]], "relaxed_in": "r²SCAN", "starting_structure": "a calculated one from the Materials Project"}, "ground_state": {"method": "r²SCAN", "program": "our DFT code", "energy_above_hull_meV_per_atom": 9, "magnetic_order": "none"}, "notes_on_the_results": {"notes": ["Charges from +1 to −1 were calculated, in a supercell of 48 atoms whose images lie 9.6 Å apart. There, at one mean-value k-point, away from Γ, VASP relaxed 16 defect structures with PBEsol, and then, with r²SCAN, the best at each charge that the defect held. A relaxation stops, often at its first step in the second functional, once it is predicted to gain under 4 meV more in the first or 8 meV in the second, and that gain is counted. One that runs out of steps may have up to 50 meV left. The size correction (after Kumagai and Oba) uses a static permittivity of 5.1 to 6.4 by axis. Of two sites it is on the one that is lowest at a charge of +1, by 0.01 eV in PBEsol. Its other charges were started only there, and on another site its levels may differ.", "Aligned by the mean electrostatic potential, HSE06's valence-band top lies 1.03 eV below r²SCAN's, and its conduction-band bottom 0.70 eV above r²SCAN's, whose gap is 1.43 eV with the supercell's settings. Unless it is said below, a deep level stays put while those edges move, so its depth changes by that edge's shift.", "At a charge of +1, it has 1 S at 1.64 Å and 1 Pd at 2.16 Å, where O had 1 S at 1.49 Å and 1 Pd at 2.03 Å. At a charge of −1, it has 1 Pd at 1.92 Å, where O had 1 S at 1.49 Å and 1 Pd at 2.03 Å (of which 1 S is now 2.67 Å away), and lies 1.2 Å off the site.", "The following capture's numbers are only for information, and aren't settled, since the energy of one of its two charges isn't. At a charge of −1 the defect can capture a hole from the valence-band top, which frees 1.78 eV. The atoms then move, by 2.1 amu^½ Å in mass-weighted distance, and give 0.35 eV to phonons, so the emission peaks at 1.43 eV. Of that relaxation, 0.14 eV is the correction for the cell's size, mostly for the ions' polarisation beyond it. The motion and its forces are only those within the cell. By the forces that set off that motion, the phonons' mean energy is 56 meV, and so the Huang–Rhys factor is 6.2. That makes the band 0.33 eV wide at half its height in the cold, and 0.37 eV at 300 K. The two states' parabolas cross 1.5 eV up, which is the classical barrier to capture without light. Any error in HSE06's gap passes into these energies. This capture is at the level (0/−1), 1.78 eV above the valence-band top and 1.38 eV below the conduction-band bottom. That isn't among the levels above, since the state at a charge of 0 misses being stable by 0.05 eV where it comes nearest. In that state, with one unpaired electron and 63% of the atoms' spin on one S, one F and two O, it has 1 Pd at 1.94 Å, where O had 1 S at 1.49 Å and 1 Pd at 2.03 Å (of which 1 S is now 2.42 Å away), and lies 0.9 Å off the site.", "At a charge of −1, but for the move of the conduction-band bottom to HSE06's, electrons are bound hardly more deeply than in the perfect crystal, if at all, and may lie on the host. So that charge isn't counted. Whether a charge more negative than +1 is stable isn't known, since that turns on an energy that this method can't give.", "These numbers aren't settled, and are only for information. With the Fermi level at the valence-band top, the formation energy came out at 1.93 eV at a charge of 0 and 3.71 eV at −1. Counted from the valence-band top, the runs put the level (+1/−1) at 1.83 eV.", "The remaining notes are on the crystal's structure and ground state.", "The crystal lies 9 meV per atom above another structure of this formula, one from OQMD in space group P4_2/m."]}, "run_times": {"this_property": ["Our DFT code, r²SCAN single point (12 atoms, 63 k-points): 6 s on 4 vCPUs (Intel Xeon Platinum 8488C).", "Our DFT code, HSE06 single point (12 atoms, 108 k-points): 41 s on 16 vCPUs (Intel Xeon).", "Our DFT code, r²SCAN single point with band energies (12 atoms, 108 k-points, bands at 4 k-points): 6 s on 4 vCPUs (AMD EPYC 9R45).", "Our DFT code, r²SCAN DFPT Γ-point phonons, permittivity and Born charges with their ground state (12 atoms, 147 k-points, further k-points of its own for the field's response): 6.8 min on 4 vCPUs (AMD EPYC 7R43).", "pydefect, finite-size charge corrections, 15 runs: 2 to 3 s each on 4 vCPUs (AMD EPYC), summing to 33 s.", "Its runs, timed or not, include those on the perfect crystal, and any on an element, but not those behind its hull of competing phases."]}}